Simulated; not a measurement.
{"film": "amorphous Ga–Zn oxide (Ga:Zn = 1:2)", "defect": "one added H", "method": "Plane-wave PAW DFT in VASP 6.6.1, with the potentials In_d, Ga_d_GW, Zn, O and H, at 450 eV, in a periodic amorphous cell of about 72 metal atoms, made self-consistent at the one k-point (¼, ¼, ¼). Each run begins with a rough one in PBEsol, which in a charged cell gives a BRMIX warning, as it starts from neutral atoms. Every run is a single point at a structure that r²SCAN relaxed in our DFT code, in a cell that a learned potential had quenched. A defect's structure is a minimum from a search about one site. It needn't be the lowest there, nor its charge the stable one. The cell has one defect for about 100 O, and a uniform background cancels any charge. Its O are matched to the perfect film's by the least movement, which also names any vacant site, and a distance from the defect is from the nearest of that site and its H. r²SCAN and LAK are meta-GGAs, and HSE06 is a screened hybrid. A quadrupole coupling, as NMR sees it, is C_Q = eQV_zz/h, where V_zz is the largest principal value in size of the electric field gradient at the nucleus, with the atoms at rest and no spin. η is that tensor's asymmetry, from 0 to 1, and near 1 the sign of C_Q means little. Q is 2.85783 for ²H, −25.58 for ¹⁷O, 772 for ¹¹⁵In, 107 for ⁷¹Ga and 122 for ⁶⁷Zn, in mb (Pyykkö, Mol. Phys. 116, 1328, 2018), the last good to 8%. The cores are frozen, so their polarisation is left out. The atoms described are any H, any hydroxyl's O, the nearest metal to any H on metal and, where electrons are trapped, the nearby metal or pair of metals whose spheres gain most s electrons in r²SCAN. Beside an H, those must also match the metals that hold the electrons in our DFT code. If that leaves no O or no metal, the most changed one is added, which is that within 4 Å whose 1s level the defect moves most, up or down. In, Ga and Zn count as bonded to O within 2.65, 2.35 and 2.5 Å, and to H within 2.45, 2.2 and 2.25, and H to O within 1.3.", "film's_making": "The film is modelled by 7 cubic, periodic and stoichiometric cells of 156 atoms, with no surface and no hydrogen of their own. A learned potential cooled each from a melt, at 30 K/ps from 1,900 to 700 K, at no pressure. Most compositions were cooled more slowly, but those like this one then tend to crystallise. 1 more of this film's cells was dropped for beginning to crystallise. r²SCAN relaxed the cells to zero pressure, though a cube keeps a shear stress of about 1 GPa, and aged them: it put a vacancy (neutral, and +2) or a proton at each O, or a hydride beside each metal atom, relaxed, undid that and relaxed again, and kept any form that was over 0.04 eV lower with no O–O or metal–metal bond. A wider search can still find lower ones. A sputtered or ALD film isn't made so, and its structure may differ.", "known_errors": "Against PySCF's r²SCAN with all electrons in 11 small molecules, the gradients at In, Ga and Zn were on average 10 to 12% too small with the usual potentials, and 2 to 4% with semicore ones, which free the next s and p shells. With either they were about 4% too small at O, and 3% too large at H. In four cells of amorphous InGaZnO₄, semicore potentials raised In's by 10%, Ga's by 9% and Zn's by 4%. No value here is corrected for that. In five defects' cells with the usual potentials, a cutoff of 600 eV or four k-points moved an element's in r²SCAN by under 1% on average. No larger cell was tried, and no second code has repeated a film.", "lab_check": "Against seven measured couplings of Zn, Ga and O in crystalline oxides and hydroxides, r²SCAN's median miss was 20%, which misses our bar of 15%, LAK's 20% and HSE06's 18%. r²SCAN's were 20 to 26% too small at three Ga, 43% at the one Zn, and up to 17% too large at three O. With semicore potentials, which we tried afterwards, its median miss was 18%. We found none at In or H, or in a film.", "series": "Quadrupole couplings: added H atoms in amorphous Ga–Zn oxide (Ga:Zn = 1:2)", "cell": {"name": "cell 2, site 134", "atoms_with_no_defect": "Ga24 Zn48 O84", "side_Å": 12.45, "film's_density_g/cm³": 5.14}, "charge": "−1", "hydrogen_is": "H on metal", "atoms_within_4_Å_of_the_defect_or_described_below,_by_their_numbers_in_this_cell,_xyz_in_Å": "H 156: 0.00 0.00 0.00; Ga 15: -1.44 0.17 0.47; O 105: 1.83 -0.14 -1.03; Zn 48: 0.87 -1.77 -1.04; Zn 40: 0.78 1.22 -1.80; O 113: -1.09 0.65 -2.20; O 127: -1.25 -0.46 2.22; O 90: -0.84 -2.61 -0.35; O 103: 1.74 1.21 1.86; O 149: -1.97 1.98 0.55; Zn 46: 0.44 -1.15 2.61; O 83: 0.85 2.82 -0.66; O 133: -3.06 -0.66 -0.10; Zn 51: 2.16 2.60 0.67; Ga 3: -0.84 3.34 -0.21; Ga 22: -2.53 -2.29 -0.87; Ga 17: -1.22 -0.87 -3.20; Zn 24: 3.04 -0.22 1.81; O 119: 0.28 -1.90 -3.02; O 134: 2.10 -1.98 2.17; O 74: 1.69 -3.49 -0.56; Zn 35: 3.67 -0.40 -1.35", "about_this_form": ["This form came from a search for H on metal, which usually isn't the lowest at this charge: in r²SCAN a hydroxyl beside a metal–metal bond is often lower."], "nuclei": [{"nucleus": "²H of atom 156", "is": "an H on metal", "neighbours_(and_how_many_O_each_metal_has)": "Ga at 1.52 Å (3 O), Zn at 2.23 Å (4 O); nearest O at 2.11 and 2.54 Å", "C_Q_MHz": {"r²SCAN": 0.079, "LAK": 0.083, "HSE06": 0.079}, "η": {"r²SCAN": 0.09, "LAK": 0.09, "HSE06": 0.09}}, {"nucleus": "¹⁷O of atom 113", "is": "the most changed O within 4 Å", "neighbours_(and_how_many_O_each_metal_has)": "Ga at 1.81 Å (4 O), Zn at 1.97 Å (4 O), Zn at 2.00 Å (4 O)", "from_the_defect_Å": 2.54, "in_the_perfect_film": "Ga at 1.89 Å (4 O), Ga at 1.92 Å (4 O), Zn at 2.07 Å (4 O), Zn at 2.25 Å (4 O)", "moved_from_there_Å": 0.58, "in_the_perfect_film_in_r²SCAN": {"C_Q_MHz": -3.34, "η": 0.95}, "C_Q_MHz": {"r²SCAN": -4.13, "LAK": -3.99, "HSE06": -4.24}, "η": {"r²SCAN": 0.78, "LAK": 0.78, "HSE06": 0.75}}, {"nucleus": "⁷¹Ga of atom 15", "is": "the nearest metal to an H on metal", "neighbours": "O at 1.87, 1.88 and 1.91 Å; H at 1.52 Å; nearest metal Ga at 3.01 Å", "from_the_defect_Å": 1.52, "in_the_perfect_film": "O at 1.81, 1.84, 1.87 and 1.92 Å; nearest metal Zn at 3.08 Å", "moved_from_there_Å": 0.46, "in_the_perfect_film_in_r²SCAN": {"C_Q_MHz": 21.8, "η": 0.19}, "C_Q_MHz": {"r²SCAN": -28.9, "LAK": -29.4, "HSE06": -29.8}, "η": {"r²SCAN": 0.51, "LAK": 0.5, "HSE06": 0.5}}], "other_atoms_within_4_Å": {"columns": "the atom (and its neighbours), its distance from the defect in Å, C_Q in MHz in the perfect film in r²SCAN, the same here in r²SCAN, LAK and HSE06, and η here in r²SCAN", "rows": ["O 105 (Zn3, was Zn4) 2.11 -2.51 4.11 3.82 4.28 0.32", "Zn 48 (4 O and 1 H, was 4 O) 2.23 16.8 -27.1 -27.5 -28.5 0.56", "Zn 40 (4 O) 2.32 21.9 21.1 21.4 21.5 0.95", "O 127 (GaZn2) 2.59 5.92 4.50 4.14 4.68 0.54", "O 90 (GaZn2) 2.76 4.95 3.97 3.70 4.10 0.91", "O 103 (GaZn2, was GaZn3) 2.82 3.34 4.56 4.30 4.69 0.17", "O 149 (Ga2Zn2, was GaZn2) 2.84 -2.97 3.03 2.86 3.13 0.15", "Zn 46 (3 O, was 4 O) 2.89 -20.4 45.8 46.3 46.6 0.67", "O 83 (GaZn2) 3.02 4.44 -3.58 -3.47 -3.70 0.83", "O 133 (Ga2Zn2) 3.13 -2.60 2.65 2.49 2.81 0.59", "Zn 51 (4 O) 3.44 37.3 40.2 40.7 40.6 0.45", "Ga 3 (4 O) 3.45 27.8 23.6 23.7 24.6 0.34", "Ga 22 (4 O) 3.52 -20.6 -14.8 -14.8 -15.6 0.65", "Ga 17 (4 O) 3.53 -7.8 -13.2 -13.1 -13.7 0.54", "Zn 24 (4 O) 3.54 -25.7 22.3 22.6 22.5 0.63", "O 119 (Ga2Zn) 3.58 5.01 5.10 4.72 5.31 0.61", "O 134 (Zn4) 3.61 3.98 -2.08 -1.93 -2.17 0.84", "O 74 (Zn4) 3.91 2.05 1.90 1.83 1.97 0.80", "Zn 35 (4 O) 3.92 -5.9 -12.7 -12.7 -13.3 0.62"]}, "run_times": ["r²SCAN ground state, with core levels and field gradients, in VASP, 2 runs (156 to 157 atoms): 499 to 604 s each on 16 vCPUs (AMD EPYC, Intel Xeon).", "LAK ground state, with core levels and field gradients, in VASP (157 atoms): 522 s on 16 vCPUs (AMD EPYC).", "HSE06 ground state, with core levels and field gradients, in VASP (157 atoms): 2,704 s on 16 vCPUs (Intel Xeon)."]}